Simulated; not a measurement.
{"formula": "CaAgBi", "space_group": "Pnma", "property": "relaxed structure and formation energy", "method": {"name": "r²SCAN+rVV10", "program": "dft"}, "notes": ["A learned potential took the relaxation's first steps, and DFT finished it. No distortion of lower symmetry was looked for, except any that an order of spins or orbitals brings, so the crystal may be unstable against one.", "The values with spin–orbit coupling rest on a further run, with no atom moved. All the others leave it out. In our tests on four compounds of Pb, formation energies lay 0.12 eV per atom below measured enthalpies on average without the coupling, and 0.03 below with it.", "The hull is built from a list of measured and predicted phases of these elements, in the same method. Most of those were relaxed by a learned potential and then loosely by DFT, which in a few left the potential's cell as it was.", "In our tests the cohesive energies of 22 transition metals missed by 0.4 eV per atom on average, and a compound carries its elements' errors in proportion.", "Without spin–orbit coupling, which lowers free atoms of Tl, Pb, Bi and Po, the cohesive energy is too high.", "The formation energy is relative to fcc Ca, fcc Ag and rhombohedral Bi.", "Its two gaps alone don't show whether spin–orbit coupling has inverted the bands."], "caution": "Some of these results are doubtful; see the notes after them.", "values": {"formation_energy_eV_per_atom": -0.64, "energy_above_hull_meV_per_atom": 10, "cohesive_energy_eV_per_atom": 3.28, "band_gap_eV": 0.0, "states_at_fermi_level_per_eV_per_atom": 0.004, "unenhanced_sommerfeld_coefficient_mJ_per_K2_per_mol_of_atoms": 0.01, "density_g_per_cm3": 7.57, "volume_Å3_per_atom": 26.11, "magnetic_order": "none", "formation_energy_with_spin_orbit_eV_per_atom": -0.618, "band_gap_with_spin_orbit_eV": 0.09, "dimensions_of_bonding": 3, "is_polar": false, "nearest_neighbours_Å": {"Ag–Bi": 2.95, "Ca–Bi": 3.21}, "neighbours": {"Ca": "5 Bi (1 at 3.21, 2 at 3.24 and 2 at 3.32 Å) and 6 Ag at 3.25 to 3.84 Å", "Ag": "4 Bi (3 at 2.95 and 1 at 2.99 Å), 2 Ag at 3.21 Å and 6 Ca at 3.25 to 3.84 Å", "Bi": "4 Ag (3 at 2.95 and 1 at 2.99 Å) and 5 Ca (1 at 3.21, 2 at 3.24 and 2 at 3.32 Å)"}, "lowest_mixture_of_other_formulas": [{"formula": "Ca11Bi10", "space_group": "I4/mmm", "share_of_atoms": 0.583, "formation_energy_eV_per_atom": -0.98, "structure_is_from": "the Materials Project"}, {"formula": "Ag", "share_of_atoms": 0.333}, {"formula": "CaBi2", "space_group": "Cmcm", "share_of_atoms": 0.083, "formation_energy_eV_per_atom": -0.641, "structure_is_from": "the Materials Project"}], "energy_above_that_mixture_meV_per_atom": -15}, "structure": {"cell": {"a": 7.822, "b": 4.629, "c": 8.654}, "sites": [["Ca", "4c", 0.0281, 0.25, 0.1947], ["Ag", "4c", 0.1259, 0.25, 0.5593], ["Bi", "4c", 0.2489, 0.25, 0.8817]], "relaxed_in": "r²SCAN+rVV10", "before_relaxation": {"source": "a calculated one from the Open Quantum Materials Database", "space_group": "Pnma", "cell": {"a": 7.814, "b": 4.721, "c": 8.691}, "sites": [["Ca", "4c", 0.0244, 0.25, 0.2002], ["Ag", "4c", 0.1335, 0.25, 0.5627], ["Bi", "4c", 0.2485, 0.25, 0.8871]]}}, "notes_on_the_results": {"notes": ["The states at the Fermi level are averaged over about 0.1 eV. The mesh of k-points doesn't resolve so few, so they and the Sommerfeld coefficient are only rough.", "The crystal lies 10 meV per atom above another structure of this formula, one from the Materials Project in space group P6_3mc. That structure has a formation energy of −0.650 eV per atom and 26.1 Å³ per atom, and is listed with 6 atoms in its primitive cell. On its own mesh of k-points, that structure's gap is 0.1 eV in r²SCAN+rVV10 (a full calculation, which looks between those k-points, may find it up to 1 eV narrower, or closed). The Materials Project or the COD lists a sample in that space group.", "The relaxed crystal is itself among the listed phases, one built by analogy with a form of CaAgSb.", "No moments survive from a start with parallel spins.", "It has no gap, as the valence and conduction bands overlap, by at least 0.08 eV.", "Its bands, in r²SCAN+rVV10, touch or overlap only slightly, and that functional can close a real gap."], "on_the_method": {"known_error": "On compounds with a large volume per atom in our tests, it missed measured formation enthalpies by 0.06 eV per atom and volumes by 1.7% on average. Its competing phases and elements may have used any of our builds. Put on one zero, their energies agreed within 0.13 meV per atom in nine of ten, but about one magnetic run in fifty ended in another state."}}, "run_times": {"relaxation_and_ground_state": ["The learned potential PET-MAD, first guess at the structure, which DFT may not use (12 atoms): 7 s on 4 vCPUs (AMD EPYC).", "r²SCAN+rVV10 single point, 4 runs (12 atoms): from 10 s (54 k-points, light settings) to 21 s (54 k-points, spin-polarised, light settings) on 4 vCPUs (Intel Xeon), summing to 66 s.", "r²SCAN+rVV10 relaxation (12 atoms, 60 k-points, 6 steps): 12 s on 16 vCPUs (Intel Xeon).", "r²SCAN+rVV10 single point with band energies, 2 runs (12 atoms, 72 k-points): 23 s (bands at 437 k-points) and 26 s (bands at 102 k-points) on 16 vCPUs (Intel Xeon).", "r²SCAN+rVV10 single point with band energies, 3 runs (12 atoms, 72 k-points): from 11 s (bands at 11 k-points) to 19 s (bands at 21 k-points) on 4 vCPUs (Intel Xeon), summing to 45 s.", "r²SCAN+rVV10 single point with density of states (12 atoms, 72 k-points, 576-point k-mesh for the density of states): 31 s on 16 vCPUs (Intel Xeon).", "r²SCAN+rVV10+SOC single point with density of states (12 atoms, 72 k-points, 576-point k-mesh for the density of states): 53 s on 16 vCPUs (Intel Xeon).", "r²SCAN+rVV10+SOC single point with band energies, 2 runs (12 atoms, 72 k-points): 36 s (bands at 15 k-points) and 58 s (with a search for the band edges over many further k-points) on 16 vCPUs (Intel Xeon).", "Together these used 72 vCPU-minutes."]}}